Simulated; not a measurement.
{"formula": "RePO5", "space_group": "C2/c", "property": "band gap and magnetic moments under pressure", "method": {"name": "r²SCAN, from cells of slightly less and more volume with the shape and atoms relaxed, at 0 K", "program": "dft", "known_error": "In our tests of r²SCAN on nine mostly stiff crystals without moments, the gap's dE/d ln V was on average 1.0 eV from the measured one and its dE/dP 7 meV per GPa, though a soft crystal's error per GPa can be many times that, and those tests say nothing of a magnet's slopes."}, "notes": ["The remaining notes are on the crystal's structure and ground state.", "The magnetic orders were compared without spin–orbit coupling, which is strong on Re, and can change which is lowest.", "r²SCAN can choose the wrong magnetic order, or give one to a crystal that really has none."], "caution": "Some of these results are doubtful; see the notes after them.", "structure": {"cell": {"a": 12.215, "b": 12.767, "c": 5.254, "beta": 90.1}, "sites": [["Re", "8f", 0.1489, 0.0971, 0.2526], ["P", "8f", 0.1187, 0.2718, 0.7712], ["O", "4e", 0, 0.0794, 0.25], ["O", "4e", 0, 0.6767, 0.25], ["O", "8f", 0.1299, 0.2291, 0.0397], ["O", "8f", 0.1294, 0.1903, 0.5671], ["O", "8f", 0.1679, 0.0142, 0.9729], ["O", "8f", 0.1931, 0.3661, 0.7315]], "relaxed_in": "r²SCAN", "starting_structure": "a calculated one from the Materials Project"}, "values": {"gap_slope_with_pressure_meV_per_GPa": 17.8, "gap_slope_with_log_volume_eV": -1.17, "least_direct_gap_slope_with_log_volume_eV": null, "log_moment_slope_with_log_volume": -1.78, "hydrostatic_bulk_modulus_GPa": 65.5}, "ground_state": {"method": "r²SCAN", "program": "dft", "energy_above_hull_meV_per_atom": 0, "band_gap_eV": 0.08, "band_gap_with_spin_orbit_eV": 0.0, "magnetic_order": "antiferromagnetic"}, "notes_on_the_results": {"notes": ["With 1% less and more volume (steps of 0.01 in ln V), and the shape and atoms relaxed, in the same magnetic order, the pressure changes by +0.67 and −0.64 GPa, which is a bulk modulus of 65.5 GPa. Each 1% of volume changes a by 0.05%, b by 0.53% and c by 0.43%, and the angles too.", "The r²SCAN gap changes by +12 meV when squeezed and by −12 meV when stretched, so dE/d ln V is −1.17 eV and dE/dP is 17.8 meV per GPa.", "The least direct gap changes by +26 meV when squeezed and by −33 meV when stretched. Those make no single slope. The squeezed side alone gives a dE/d ln V of −2.64 eV and the stretched side −3.29, and neither counts as a result.", "The integral of the spin density's size, which is 0.11 μB per atom, changes by +1.58% when squeezed and by −1.97% when stretched, so d ln m/d ln V is −1.78.", "Spin–orbit coupling closes the gap in r²SCAN, so these values, which leave it out, may be far off.", "The remaining notes are on the crystal's structure and ground state.", "Without a U, the gap in r²SCAN of a compound with moments on an open d shell can be several times too narrow.", "Spin–orbit coupling takes the ground state's largest spin moment from 0.31 to 0.19 μB."]}, "run_times": {"this_property": ["r²SCAN relaxation in a fixed cell, 7 runs (28 atoms, 216 k-points, spin-polarised): from 68 s (1 step) to 6.0 min (7 steps) on 16 vCPUs, summing to 28 min.", "r²SCAN single point with band energies, 3 runs (28 atoms, 216 k-points, bands at 150 k-points, spin-polarised): 2.2 to 2.5 min each on 16 vCPUs (AMD EPYC), summing to 6.8 min.", "Together these used 9.3 vCPU-hours."]}}